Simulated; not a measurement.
{"material": "A free film of polar orthorhombic (Pca2₁) Hf0.5Zr0.5O2 with (001) faces, 6 layers of cations thick, in a 1×2 cell, at its crystal's own lattice, with 2 × (OH⁻ added on the polarisation's positive face and H⁺ added on its negative one) in the cell, doped with 1 × (2 Lu for Hf and 1 O vacancy) in the cell", "series": ["A free film of polar orthorhombic (Pca2₁) Hf0.5Zr0.5O2 with (001) faces, 6 layers of cations thick, in a 1×2 cell, at its crystal's own lattice, with 2 × (OH⁻ added on the polarisation's positive face and H⁺ added on its negative one) in the cell, doped with 1 × (a dopant's neutral group) in the cell. What changes is the dopant.", "A free film of a compound in the phase polar orthorhombic (Pca2₁) with (001) faces, 6 layers of cations thick, in a 1×2 cell, at its crystal's own lattice, with 2 × (OH⁻ added on the polarisation's positive face and H⁺ added on its negative one) in the cell, doped with 1 × (2 Lu for the host's cation and 1 O vacancy) in the cell. What changes is the compound.", "A free film of Hf0.5Zr0.5O2, 6 layers of cations thick, with 4 in each, at its crystal's own lattice, doped with 1 × (2 Lu for Hf and 1 O vacancy) in the cell. What changes is the phase and its face."], "method": "Plane-wave PAW DFT in VASP 6.6.1, with static nuclei and a 600 eV cutoff, on a neutral periodic film of Zr12Hf10Lu2O49H4 with 14 Å of vacuum and a dipole correction. It was cut from the crystal's r²SCAN+rVV10 structure (indexed on a cell of 5.249, 5.038 and 5.061 Å at 90.0°, 90.0° and 90.0°), with a face of 5.038 × 10.498 Å at 90.0°. Hf and Zr fill alternate planes, which cross the film. The 4f shell of Lu is held in the core. Energies are on a 2×1 k-mesh that is shifted off Γ. Levels are on a 2×1 one with Γ, which can miss a band's edge, and so are HSE06's energies, as differences from r²SCAN+rVV10's. One-shot HSE06 is HSE06's energy and levels on r²SCAN+rVV10's orbitals, without self-consistency. There is no vibrational energy, substrate or electrode. The cell has 24 cation sites, 4 in each layer, so the dopants aren't dilute. At each depth the learned potential PET-MAD, with an electrostatic term of ours, searched their sites and surroundings, from the undoped film's r²SCAN+rVV10 structure. The dopants stay in the named layers of cations, or for an anion beside them, and anything that only balances their charge may lie about a layer further. The middle is only 2 layers under a face's, so it isn't the bulk. It is both central layers, which dopants may share, so the sign of the vacuum's step there can depend on which the search took. The faces' water and hydroxyls start as in the undoped film. Their protons may move, and their O may be replaced or taken, but they weren't otherwise searched again. A vacancy is the undoped film's site that ends empty, so one at an adsorbed water's or hydroxyl's place means that this has filled the vacancy in the lattice. A dopant may also take a Zr's place, and that Zr then takes a nearby Hf's in its layer. r²SCAN+rVV10 relaxed the lowest few, with every atom free and steps from PET-MAD, and the other functionals' values are single points on the lowest that keeps the phase, or failing that the lowest. For the solution energy the undoped film takes up 2 cations of bixbyite Lu2O3 and gives off 2 cations of monoclinic HfO2. By our own mark, a doped film keeps its phase if the bonds of the half of its cations that lie furthest from the dopants are, as vectors, within 0.16 Å of the undoped film's on average.", "known_errors": ["r²SCAN+rVV10's segregation energies, against 4 estimated from annealed surfaces (Y in ZrO2 and Al2O3, Ca in MgO and Mg in Al2O3): 143% off on average (our mark is 50%), and 3 are too large in size; 4 of 4 have the right sign. This missed our marks. Their trends across dopants, and the solution energies, are unchecked.", "The crystals' ionisation energies in HSE06, one-shot or self-consistent, against 9 from photoemission on oxides and GaN: 7% off on average (our mark is 10%), and 3 are too large in size; the changes between them are 71% off (mark 50%), and 24 of 27 go the right way. This missed our marks.", "A search with twice the effort, from another seed, found a lower form, by over 0.05 eV a cell, in 3 of 35 of the dopants' depths that keep their phase. The largest gain was 1.05 eV a cell, or 70% of their mean solution energy.", "With hydrogen on the faces, the levels depend on which of several nearly tied arrangements is lowest. In 33 of our first 94 watered films with several forms, those within 0.1 eV of each other differed by over 0.5 eV in the vacuum's step, and by up to 1.9 eV, or 30% of an ionisation energy.", "In PBEsol, Quantum ESPRESSO's energies for each area differ from VASP's by 1.1% on average, in 82 of our bare films.", "On average over the 306 of our bare Hf0.5Zr0.5O2 films that had both, one-shot HSE06 differs from self-consistent HSE06 by 0.2% in the energy for each area, +0.05 eV (+0.6%) in the ionisation energy and +0.13 eV (+2.4%) in the gap.", "A dopant's own empty level may be further off. One-shot gaps are wider than self-consistent ones by 10% in TiO2, 32% in CeO2, and within 5% of them in our other compounds that had both.", "A doped film often has several nearly tied forms, and which is lowest can change the vacuum's step by 1 eV, or as much as its whole size."], "doubts": ["Some of these results are doubtful; see the notes after them."], "thickness_at_the_crystal's_density_nm": 1.52, "the_polarisation's_positive_face": "bottom", "segregation_energy_eV_per_Lu": {"about": "The film's energy with the dopants there, over that with them in its middle.", "in the top layer": {"r²SCAN+rVV10": -0.258, "r²SCAN": -0.168, "PBEsol": -0.19, "LDA": -0.334, "one-shot HSE06": -0.148, "methods_agree_on_the_sign": "yes"}, "in the bottom layer": {"r²SCAN+rVV10": -0.052, "r²SCAN": -0.021, "PBEsol": -0.007, "LDA": -0.021, "one-shot HSE06": -0.005, "methods_agree_on_the_sign": "too close to tell"}}, "about_the_edges": "Against the vacuum beside each face. The film's own edges are its last filled and first empty levels, wherever in the film they lie.", "the_undoped_film's_own_edges_eV": {"r²SCAN+rVV10": {"top": {"ionisation_energy": 5.89, "electron_affinity": 1.69}, "bottom": {"ionisation_energy": 6.86, "electron_affinity": 2.65}, "gap": 4.21}, "one-shot HSE06": {"top": {"ionisation_energy": 6.64, "electron_affinity": 1.31}, "bottom": {"ionisation_energy": 7.61, "electron_affinity": 2.27}, "gap": 5.33}}, "about_the_sites": "Coordinations are Hoppe's effective ones, with their weighted bond lengths, and charges are Bader's. A vacancy's place is the undoped film's O site that is left over when the others are paired with the doped film's anions. Those often move so that two or more sites share the vacancy, and another of them, a few Å away, could then as well have been given.", "with_the_dopants": {"in the top layer": {"search": "PET-MAD relaxed 1312 starts, of which 0 left the phase, and r²SCAN+rVV10 relaxed 5. Of PET-MAD's starts, 19 came from the forms that like dopants or hosts take. The others ended +0.00, +0.07, +0.09 and +0.13 eV from this one.", "r²SCAN+rVV10_change_in_the_bonds_far_from_them_A": 0.01, "that_change_in_each_layer_from_the_top_A": [0.46, 0.25, 0.06, 0.02, 0.01, 0.01], "solution_energy_eV_per_Lu": {"r²SCAN+rVV10": -0.279, "r²SCAN": -0.228, "PBEsol": -0.277, "LDA": -0.391, "one-shot HSE06": -0.25, "methods_agree_on_the_sign": "yes"}, "change_from_the_undoped_film_in_the_top's_vacuum_over_the_bottom's_eV": {"r²SCAN+rVV10": -0.05, "r²SCAN": -0.06, "PBEsol": -0.04, "LDA": -0.02}, "the_film's_own_edges_eV": {"r²SCAN+rVV10": {"top": {"ionisation_energy": 5.64, "electron_affinity": 1.71}, "bottom": {"ionisation_energy": 6.66, "electron_affinity": 2.72}, "gap": 3.94}, "one-shot HSE06": {"top": {"ionisation_energy": 6.42, "electron_affinity": 1.43}, "bottom": {"ionisation_energy": 7.44, "electron_affinity": 2.45}, "gap": 4.99}}, "r²SCAN+rVV10_sites": [{"what": "Lu", "depth_under_the_top_layer_A": -0.1, "coordination": 5.7, "bond_A": 2.199, "bader_charge_e": 2.13}, {"what": "Lu", "depth_under_the_top_layer_A": -0.01, "distances_to_those_before_A": [3.4], "coordination": 4.9, "bond_A": 2.136, "bader_charge_e": 2.09}, {"what": "O vacancy", "depth_under_the_top_layer_A": -1.37, "distances_to_those_before_A": [4.35, 2.18]}]}, "in the middle": {"search": "PET-MAD relaxed 988 starts, of which 180 left the phase, and r²SCAN+rVV10 relaxed 5. Of PET-MAD's starts, 16 came from the forms that like dopants or hosts take. The others ended +0.10, +0.31, +0.33 and +0.33 eV from this one.", "r²SCAN+rVV10_change_in_the_bonds_far_from_them_A": 0.14, "that_change_in_each_layer_from_the_top_A": [0.48, 0.49, 0.31, 0.17, 0.04, 0.03], "solution_energy_eV_per_Lu": {"r²SCAN+rVV10": -0.021, "r²SCAN": -0.06, "PBEsol": -0.087, "LDA": -0.056, "one-shot HSE06": -0.102, "methods_agree_on_the_sign": "too close to tell"}, "change_from_the_undoped_film_in_the_top's_vacuum_over_the_bottom's_eV": {"r²SCAN+rVV10": 1.21, "r²SCAN": 1.21, "PBEsol": 1.15, "LDA": 1.17}, "the_film's_own_edges_eV": {"r²SCAN+rVV10": {"top": {"ionisation_energy": 7.07, "electron_affinity": 2.9}, "bottom": {"ionisation_energy": 6.81, "electron_affinity": 2.65}, "gap": 4.16}, "one-shot HSE06": {"top": {"ionisation_energy": 7.82, "electron_affinity": 2.45}, "bottom": {"ionisation_energy": 7.57, "electron_affinity": 2.2}, "gap": 5.37}}, "r²SCAN+rVV10_sites": [{"what": "Lu", "depth_under_the_top_layer_A": 5.03, "coordination": 5.7, "bond_A": 2.191, "bader_charge_e": 2.12}, {"what": "Lu", "depth_under_the_top_layer_A": 5.06, "distances_to_those_before_A": [3.4], "coordination": 5.9, "bond_A": 2.193, "bader_charge_e": 2.11}, {"what": "O vacancy", "depth_under_the_top_layer_A": 3.39, "distances_to_those_before_A": [1.98, 3.23]}]}, "in the bottom layer": {"search": "PET-MAD relaxed 1258 starts, of which 0 left the phase, and r²SCAN+rVV10 relaxed 3. Of PET-MAD's starts, 18 came from the forms that like dopants or hosts take. The others ended +0.00 and +0.00 eV from this one.", "r²SCAN+rVV10_change_in_the_bonds_far_from_them_A": 0.01, "that_change_in_each_layer_from_the_top_A": [0.0, 0.01, 0.02, 0.07, 0.22, 0.52], "solution_energy_eV_per_Lu": {"r²SCAN+rVV10": -0.074, "r²SCAN": -0.082, "PBEsol": -0.093, "LDA": -0.078, "one-shot HSE06": -0.107, "methods_agree_on_the_sign": "yes"}, "change_from_the_undoped_film_in_the_top's_vacuum_over_the_bottom's_eV": {"r²SCAN+rVV10": -0.5, "r²SCAN": -0.5, "PBEsol": -0.44, "LDA": -0.42}, "the_film's_own_edges_eV": {"r²SCAN+rVV10": {"top": {"ionisation_energy": 5.47, "electron_affinity": 1.68}, "bottom": {"ionisation_energy": 6.94, "electron_affinity": 3.14}, "gap": 3.8}, "one-shot HSE06": {"top": {"ionisation_energy": 6.24, "electron_affinity": 1.31}, "bottom": {"ionisation_energy": 7.7, "electron_affinity": 2.78}, "gap": 4.92}}, "r²SCAN+rVV10_sites": [{"what": "Lu", "depth_under_the_top_layer_A": 12.39, "coordination": 5.7, "bond_A": 2.196, "bader_charge_e": 2.12}, {"what": "Lu", "depth_under_the_top_layer_A": 12.61, "distances_to_those_before_A": [3.63], "coordination": 5.6, "bond_A": 2.209, "bader_charge_e": 2.14}, {"what": "O vacancy", "depth_under_the_top_layer_A": 12.68, "distances_to_those_before_A": [3.19, 1.97]}]}}, "r²SCAN+rVV10_structure_with_the_dopants_in_the_top_layer": {"cell_A": [[5.038, 0.0, 0.0], [-0.003, 10.498, 0.0], [0.0, 0.0, 30.5]], "fractional_positions": {"H": "0.5466 0.6543 0.7707; 0.4612 0.9547 0.7643; 0.6830 0.4550 0.2422; 0.2958 0.1777 0.2293", "O": "0.5388 0.8952 0.7439; 0.4894 0.6157 0.7438; 0.4915 0.1593 0.7345; 0.1098 0.4305 0.6830; 0.0687 0.9383 0.6783; 0.9304 0.6855 0.6763; 0.9265 0.1787 0.6750; 0.5623 0.3623 0.6573; 0.5471 0.8713 0.6560; 0.4596 0.6179 0.6553; 0.4603 0.1136 0.6517; 0.0931 0.3095 0.5965; 0.9328 0.5576 0.5947; 0.0813 0.8098 0.5928; 0.9287 0.0594 0.5921; 0.5479 0.3797 0.5742; 0.4662 0.6264 0.5733; 0.5446 0.8785 0.5729; 0.4608 0.1255 0.5720; 0.9213 0.1832 0.5125; 0.0811 0.4344 0.5123; 0.9288 0.6811 0.5109; 0.0793 0.9318 0.5099; 0.5474 0.3660 0.4916; 0.4597 0.1131 0.4902; 0.4661 0.6147 0.4900; 0.5488 0.8655 0.4894; 0.0871 0.3090 0.4330; 0.9251 0.0575 0.4293; 0.0980 0.8054 0.4292; 0.9238 0.5569 0.4286; 0.5399 0.3797 0.4093; 0.4570 0.1237 0.4085; 0.4626 0.6267 0.4060; 0.5578 0.8775 0.4050; 0.8929 0.1973 0.3546; 0.0871 0.9339 0.3513; 0.9280 0.6853 0.3496; 0.0752 0.4398 0.3495; 0.4303 0.1230 0.3275; 0.5311 0.3668 0.3272; 0.5470 0.8735 0.3194; 0.4666 0.6167 0.3187; 0.8681 0.0543 0.2843; 0.0551 0.3037 0.2719; 0.1190 0.8192 0.2670; 0.9283 0.5691 0.2642; 0.5306 0.3968 0.2437; 0.4192 0.1172 0.2419", "Lu": "0.2919 0.7625 0.6983; 0.7397 0.5199 0.6952", "Zr": "0.7113 0.0176 0.6951; 0.2802 0.2506 0.6910; 0.7409 0.7299 0.6158; 0.7404 0.2306 0.6123; 0.2715 0.2618 0.5318; 0.2758 0.7623 0.5311; 0.7340 0.2273 0.4493; 0.7475 0.7302 0.4484; 0.2564 0.2629 0.3699; 0.2956 0.7659 0.3650; 0.8033 0.7328 0.2902; 0.7005 0.2311 0.2843", "Hf": "0.2775 0.4820 0.6167; 0.2636 0.9757 0.6139; 0.7342 0.5132 0.5325; 0.7330 0.0113 0.5313; 0.2682 0.4812 0.4510; 0.2722 0.9780 0.4484; 0.7175 0.5095 0.3672; 0.7328 0.0203 0.3642; 0.2316 0.9924 0.2880; 0.2338 0.4661 0.2868"}}, "notes_on_the_results": {"doubts": ["With the host's own atoms put back, the film with the dopants in the bottom layer relaxes in PET-MAD to 0.53 eV over the undoped film, so its values probably include a lasting rearrangement of the host or its protons.", "With the dopants in the middle, the bonds of a face's layer change by 0.48 Å, though the film passes our mark, so the values that count from it include that rearrangement."]}, "run_times": ["a crystal's r²SCAN+rVV10 relaxation in VASP, with steps from PET-MAD, 2 runs (12 atoms): 219 to 473 s each on 16 vCPUs (AMD EPYC).", "a search of the faces with the learned potential PET-MAD, 4 runs (36 to 78 atoms): 232 to 714 s each on 16 vCPUs (AMD EPYC).", "a film's r²SCAN+rVV10 relaxation in VASP, with steps from PET-MAD, 19 runs (77 to 78 atoms): 1,004 to 2,437 s each on 16 vCPUs (AMD EPYC, Intel Xeon).", "a search of the dopants' sites with the learned potential PET-MAD, 16 runs (77 atoms): 299 to 1,054 s each on 32 vCPUs (AMD EPYC, Intel Xeon).", "a search of the dopants' sites with the learned potential PET-MAD, 11 runs (77 atoms): 26 to 234 s each on 8 vCPUs (AMD EPYC, Intel Xeon).", "a film's single points in VASP, in r²SCAN+rVV10, r²SCAN, PBEsol and the LDA, with Bader's charges by critic2, 4 runs (77 to 78 atoms): 1,699 to 2,522 s each on 16 vCPUs (AMD EPYC, Intel Xeon).", "a film's r²SCAN+rVV10 single point in VASP, as a triplet, 4 runs (77 to 78 atoms): 4,139 to 7,442 s each on 16 vCPUs (AMD EPYC, Intel Xeon).", "a film's one-shot HSE06 single point in VASP, after one in r²SCAN+rVV10, 4 runs (77 to 78 atoms): 653 to 891 s each on 32 vCPUs (AMD EPYC, Intel Xeon).", "a crystal's single points in VASP, in r²SCAN+rVV10, r²SCAN, PBEsol and the LDA, with Bader's charges by critic2 (24 atoms): 470 s on 8 vCPUs (AMD EPYC).", "a crystal's one-shot HSE06 single point in VASP, after one in r²SCAN+rVV10, 2 runs (24 to 40 atoms): 182 to 975 s each on 16 vCPUs (AMD EPYC).", "a crystal's r²SCAN+rVV10 relaxation in VASP, with steps from PET-MAD (40 atoms): 1,282 s on 32 vCPUs (Intel Xeon).", "a crystal's single points in VASP, in r²SCAN+rVV10, r²SCAN, PBEsol and the LDA, with Bader's charges by critic2 (40 atoms): 1,402 s on 32 vCPUs (Intel Xeon).", "a crystal's single points in VASP, in r²SCAN+rVV10, r²SCAN, PBEsol and the LDA, with Bader's charges by critic2 (12 atoms): 176 s on 16 vCPUs (AMD EPYC).", "a crystal's one-shot HSE06 single point in VASP, after one in r²SCAN+rVV10 (12 atoms): 135 s on 8 vCPUs (AMD EPYC)."]}